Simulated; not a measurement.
{"formula": "SrPtRhO6", "space_group": "P312", "property": "magnetocrystalline anisotropy and orbital moments", "method": {"name": "r²SCAN with spin–orbit coupling, by second variation with a local stand-in for r²SCAN's exchange–correlation kernel in the spins' response", "program": "dft", "known_error": "Our tests hardly cover such a crystal, and so don't give its error."}, "notes": ["Orbital moments are means over a site's atoms, within atomic spheres, in second variation, and positive where parallel to the atom's spin.", "With so heavy an element, second variation can be a third off a self-consistent result.", "With 4d and 5d ions we have set three insulators against measurements, whose sizes are uncertain by a factor of two or three. For SrRu₂O₆ and NaOsO₃ r²SCAN gave the measured easy axis, but a smaller size, by up to about five times, or fifteen with canting left out. For (NH₄)₂ReF₆, with rubidium standing in for its ammonium, it gave about twice the size that a powder's susceptibility suggests, and the other sign.", "The finest k-mesh has 600 points, with 141 empty bands and a smearing of 0.05 eV.", "The anisotropy is for 0 K, and includes the dipolar energy. We haven't tested the orbital moments against measurements.", "The remaining notes are on the crystal's structure and ground state.", "The ground state's two gaps alone don't show whether spin–orbit coupling has inverted the bands.", "The magnetic orders were compared without spin–orbit coupling, which is strong on Rh, and can change which is lowest.", "r²SCAN can choose the wrong magnetic order, or give one to a crystal that really has none."], "caution": "Some of these results are doubtful; see the notes after them.", "structure": {"cell": {"a": 5.207, "c": 5.342}, "sites": [["Sr", "1a", 0, 0, 0], ["Pt", "1d", "1/3", "2/3", 0.5], ["Rh", "1f", "2/3", "1/3", 0.5], ["O", "6l", 0.3732, 0.004, 0.3004]], "relaxed_in": "r²SCAN", "starting_structure": "a calculated one from the Alexandria database"}, "values": {"anisotropy_constant_MJ_per_m3": 8.74, "anisotropy_energy_meV_per_magnetic_atom": 6.8, "easy_axis": "c", "direction_is_clear_of_the_known_error": null, "orbital_moments_μB": {"spins along c": {"Pt": 0.05, "Rh": 0.078, "O": 0.014}, "spins along [1 −1 0]": {"Pt": 0.077, "Rh": 0.085, "O": 0.016}}}, "ground_state": {"method": "r²SCAN", "program": "dft", "energy_above_hull_meV_per_atom": 47, "magnetic_order": "antiferromagnetic"}, "notes_on_the_results": {"notes": ["In the calculated order, spins are parallel out to 5.21 Å, and opposed in all of the Rh–Rh pairs at 5.34 Å and in all at 7.46 Å. The real crystal's pattern can be another.", "These values may be far off, even in sign, since it is an insulator whose Pt has 3 of one spin's d orbitals, and 3 of the other's, over 80% full.", "Spin–orbit coupling is added to the collinear state by second variation. In r²SCAN the spin moments within atomic spheres are Pt ±0.29, Rh ±0.91, O ±0.22 μB. Without spin–orbit coupling, and on a rough k-mesh, the gap is about 0.3 eV.", "The easy axis comes out as c. Spins at right angles to it, along [1 −1 0], cost 6.84 meV per magnetic atom more, so K = 8.74 MJ/m³, to within about 0.26 from the k-points and their smearing.", "In meV per magnetic atom, the energy along [1 −1 0] less that along c is made of +6.87 from spin–orbit coupling in second variation and −0.03 from the dipolar fields of every atom's moment, an anion's too (without a sample's shape). Half the change in each element's spin–orbit energy is Sr +0.07, Pt +2.94, Rh +2.73, O +0.06. That splits what two elements cause together equally between them, and would add up to the first part if second order were exact.", "The remaining notes are on the crystal's structure and ground state.", "Without a U, the gap in r²SCAN of a compound with moments on an open d shell can be several times too narrow."]}, "run_times": {"this_property": ["r²SCAN single point with force-theorem magnetic anisotropy, 2 runs (18 atoms, 75 k-points, spin-polarised): 30 s and 97 s (600-point k-mesh for the non-self-consistent bands) on 16 vCPUs (AMD EPYC).", "pymatgen, Ewald sums of magnetic dipoles: 1 s on 4 vCPUs (Intel Xeon).", "Together these used 34 vCPU-minutes."]}}